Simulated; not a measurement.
{"formula": "C7H4N2O2", "space_group": "P2_12_12_1", "property": "electric field gradients and quadrupole couplings", "method": {"name": "r²SCAN+rVV10", "program": "dft", "known_error": "In our tests on 74 crystals, 83 quadrupole couplings of various elements lay typically 10% from the measured ones, and within 25% four times in five, though small ones can be far off."}, "notes": ["The gradients are for atoms at rest. Vzz is the tensor's principal value of largest size. A coupling is the size of eQVzz/h, for the isotope's tabulated quadrupole moment Q (Stone, IAEA, INDC(NDS)-0833, 2021). A site's number counts its element's sites in the structure's order.", "Our tests had no ²H, and no ¹⁴N in a molecule. Where water or a CH₃, NH₃ or NH₄ group turns, a measured coupling is an average, and can be far smaller.", "The remaining notes are on the crystal's structure and ground state.", "In a crystal of molecules, the gap in r²SCAN+rVV10 was typically 35 to 45% narrower than by G₀W₀ in our tests."], "values": {"sites": {"C1": {"Vzz_1e21_V_per_m2": 2.97, "asymmetry": 0.36}, "C2": {"Vzz_1e21_V_per_m2": -7.56, "asymmetry": 0.01}, "C3": {"Vzz_1e21_V_per_m2": 2.86, "asymmetry": 0.32}, "C4": {"Vzz_1e21_V_per_m2": -3.37, "asymmetry": 0.32}, "C5": {"Vzz_1e21_V_per_m2": 3.43, "asymmetry": 0.26}, "C6": {"Vzz_1e21_V_per_m2": 3.43, "asymmetry": 0.25}, "C7": {"Vzz_1e21_V_per_m2": -3.05, "asymmetry": 0.6}, "H1": {"Vzz_1e21_V_per_m2": 2.78, "asymmetry": 0.05, "isotope": "2H", "quadrupole_coupling_size_MHz": 0.192, "highest_NQR_line_MHz": 0.146}, "H2": {"Vzz_1e21_V_per_m2": 2.76, "asymmetry": 0.06, "isotope": "2H", "quadrupole_coupling_size_MHz": 0.191, "highest_NQR_line_MHz": 0.146}, "H3": {"Vzz_1e21_V_per_m2": 2.87, "asymmetry": 0.04, "isotope": "2H", "quadrupole_coupling_size_MHz": 0.198, "highest_NQR_line_MHz": 0.15}, "H4": {"Vzz_1e21_V_per_m2": 2.77, "asymmetry": 0.04, "isotope": "2H", "quadrupole_coupling_size_MHz": 0.192, "highest_NQR_line_MHz": 0.146}, "O1": {"Vzz_1e21_V_per_m2": -22.0, "asymmetry": 0.67, "isotope": "17O", "quadrupole_coupling_size_MHz": 13.6, "highest_NQR_line_MHz": 3.81}, "O2": {"Vzz_1e21_V_per_m2": -22.1, "asymmetry": 0.66, "isotope": "17O", "quadrupole_coupling_size_MHz": 13.7, "highest_NQR_line_MHz": 3.83}, "N1": {"Vzz_1e21_V_per_m2": -2.41, "asymmetry": 0.05, "Vzz_axis": "at 62° to its shortest bond (to O)", "isotope": "14N", "quadrupole_coupling_size_MHz": 1.19, "highest_NQR_line_MHz": 0.91}, "N2": {"Vzz_1e21_V_per_m2": -1.27, "asymmetry": 0.77, "Vzz_axis": "at 87° to its shortest bond (to C)", "isotope": "14N", "quadrupole_coupling_size_MHz": 0.628, "highest_NQR_line_MHz": 0.592}}}, "structure": {"cell": {"a": 4.993, "b": 5.971, "c": 21.199}, "sites": [["C", "4a", 0.0241, 0.2471, 0.0991], ["C", "4a", 0.0219, 0.3542, 0.7919], ["C", "4a", 0.0195, 0.0561, 0.3261], ["C", "4a", 0.0975, 0.8459, 0.3485], ["C", "4a", 0.1837, 0.6696, 0.1432], ["C", "4a", 0.227, 0.3611, 0.0684], ["C", "4a", 0.1974, 0.4298, 0.5909], ["H", "4a", 0.0423, 0.5849, 0.4174], ["H", "4a", 0.1202, 0.1262, 0.2853], ["H", "4a", 0.1749, 0.7116, 0.5278], ["H", "4a", 0.2524, 0.8314, 0.1596], ["O", "4a", 0.0702, 0.6197, 0.9236], ["O", "4a", 0.137, 0.907, 0.9838], ["N", "4a", -0.0181, 0.3103, 0.5589], ["N", "4a", 0.1999, 0.2661, 0.8178]], "relaxed_in": "r²SCAN+rVV10", "starting_structure": "a measured one from the Crystallography Open Database"}, "ground_state": {"method": "r²SCAN+rVV10", "program": "dft", "energy_above_hull_meV_per_atom": 547, "magnetic_order": "none"}, "notes_on_the_results": {"notes": ["By Löwdin's projections, N1's p orbital along the axis of Vzz holds 1.13 electrons, and the two across it 1.05 each on average; N2's p orbital along the axis of Vzz holds 1.33 electrons, and the two across it 1.27 each on average. These counts move charge from anions to cations, so they compare only between sites with like neighbours, and to about 0.03 electron. In our tests an imbalance of under 0.2 electron followed the gradient poorly."]}, "run_times": {"this_property": ["r²SCAN+rVV10 single point with electric field gradients (60 atoms, 60 k-points): 78 s on 16 vCPUs (Intel Xeon).", "r²SCAN+rVV10 single point (60 atoms, 60 k-points): 69 s on 16 vCPUs (Intel Xeon).", "Together these used 39 vCPU-minutes."]}}